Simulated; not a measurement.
{"series": "On fluorinated monoclinic HfO₂(-111), with 18.3 F per nm², one Hf atom takes one OCH₃ after another", "what_changes": "their number", "about": "These values are gathered from the members' own records, and the series may have further members that aren't given here. A pair of members is compared in the methods that have both. The methods disagree on it if two put it in opposite orders, each by more than any stated margin, and it's otherwise too close to tell if one is within that margin. Signs are counted likewise. A percentage is null where the mean size is within the margin. Agreement between methods doesn't show that they're right.", "quantities": [{"quantity": "the energy to take up the last ligand from its acid, in eV", "methods_and_checks": ["A model of a step in thermal atomic layer etching. Materials and reagents are varied systematically, so this pair needn't be a known or workable etch. Each value is the energy of its equation's right side less the left, so a large positive one is a very unfavourable step. What isn't in square brackets is a gas. Each gas is the one written molecule, though some would condense or form dimers, as those of Al and Ga do strongly. Plane-wave PAW DFT, with no zero-point terms. Learned potentials proposed the structures, r²SCAN+rVV10 converged them, and any other method is a single point on those. RPBE has no dispersion term, so can put a state that dispersion binds, as it does a large adsorbed molecule, far too high. This sort missed our check against the temperatures at which chlorosilanes and TiCl₄ begin to etch fluoride powders, which tests only an order. Over 17 cases, the energy of an atom's whole removal from one flat face in r²SCAN+rVV10 put 28 of 38 like pairs (74%) in the measured order, where the mark was 75% and chance gives 50%. Those cases rest on seven slabs, and no other ligand or sort of surface was tested. With two or more ligands on the atom, one search alone can miss a far lower form. "], "members": [{"member": "1", "note": "[surface] + CH₃OH → [Hf with 1 OCH₃] + HF. It starts from a rebuilt surface, 1.19 eV below the prepared one in r²SCAN+rVV10, in which the Hf atom has already come out onto the surface, 6.3 Å from its site, and has 6 F as neighbours. An O and an F have also traded sites 8 Å from that atom, which gives 0.2 eV of that gain. With 1 OCH₃, 1 of the surface's own O has changed site. That state's energy includes this, on which the methods can differ much. With 1 OCH₃, the Hf atom has moved 6.5 Å from its place in the rebuilt surface. The whole face can rebuild to a lower form. Its own record lists a doubt.", "r²SCAN+rVV10": 0.0, "HSE06-D3(BJ)": 0.17, "rev-vdW-DF2": 0.33, "ωB97M-V": -0.06}, {"member": "2", "note": "[Hf with 1 OCH₃] + CH₃OH → [Hf with 2 OCH₃] + HF. It starts from a rebuilt surface, 1.19 eV below the prepared one in r²SCAN+rVV10, in which the Hf atom has already come out onto the surface, 6.3 Å from its site, and has 6 F as neighbours. An O and an F have also traded sites 8 Å from that atom, which gives 0.2 eV of that gain. With 1 OCH₃, 1 of the surface's own O has changed site. That state's energy includes this, on which the methods can differ much. With 1 OCH₃, the Hf atom has moved 6.5 Å from its place in the rebuilt surface. With 2 OCH₃, 1 of the surface's own O has changed site. That state's energy includes this, on which the methods can differ much. With 2 OCH₃, the Hf atom has moved 6.6 Å from its place in the rebuilt surface. The whole face can rebuild to a lower form. Its own record lists a doubt.", "r²SCAN+rVV10": -0.03, "HSE06-D3(BJ)": -0.1, "rev-vdW-DF2": -0.05, "RPBE": 0.28, "ωB97M-V": -0.09}, {"member": "3", "note": "[Hf with 2 OCH₃] + CH₃OH → [Hf with 3 OCH₃] + HF. It starts from a rebuilt surface, 1.19 eV below the prepared one in r²SCAN+rVV10, in which the Hf atom has already come out onto the surface, 6.3 Å from its site, and has 6 F as neighbours. An O and an F have also traded sites 8 Å from that atom, which gives 0.2 eV of that gain. With 2 OCH₃, 1 of the surface's own O has changed site. That state's energy includes this, on which the methods can differ much. With 2 OCH₃, the Hf atom has moved 6.6 Å from its place in the rebuilt surface. With 3 OCH₃, 1 of the surface's own O has changed site. That state's energy includes this, on which the methods can differ much. With 3 OCH₃, the Hf atom has moved 6.5 Å from its place in the rebuilt surface. The whole face can rebuild to a lower form. Its own record lists a doubt.", "r²SCAN+rVV10": 0.21, "HSE06-D3(BJ)": 0.1, "rev-vdW-DF2": 0.12, "ωB97M-V": 0.18}, {"member": "4", "note": "[Hf with 3 OCH₃] + CH₃OH → [Hf with 4 OCH₃] + HF. It starts from a rebuilt surface, 1.19 eV below the prepared one in r²SCAN+rVV10, in which the Hf atom has already come out onto the surface, 6.3 Å from its site, and has 6 F as neighbours. An O and an F have also traded sites 8 Å from that atom, which gives 0.2 eV of that gain. With 3 OCH₃, 1 of the surface's own O has changed site. That state's energy includes this, on which the methods can differ much. With 3 OCH₃, the Hf atom has moved 6.5 Å from its place in the rebuilt surface. With 4 OCH₃, 1 of the surface's own O has changed site. That state's energy includes this, on which the methods can differ much. With 4 OCH₃, the Hf atom has moved 6.4 Å from its place in the rebuilt surface. The whole face can rebuild to a lower form. Its own record lists a doubt.", "r²SCAN+rVV10": 0.21, "HSE06-D3(BJ)": 0.15, "rev-vdW-DF2": 0.18, "RPBE": 0.5, "ωB97M-V": 0.19}]}, {"quantity": "the energy for the atom to leave with its ligands, in eV", "methods_and_checks": ["A model of a step in thermal atomic layer etching. Materials and reagents are varied systematically, so this pair needn't be a known or workable etch. Each value is the energy of its equation's right side less the left, so a large positive one is a very unfavourable step. What isn't in square brackets is a gas. Each gas is the one written molecule, though some would condense or form dimers, as those of Al and Ga do strongly. Plane-wave PAW DFT, with no zero-point terms. Learned potentials proposed the structures, r²SCAN+rVV10 converged them, and any other method is a single point on those. RPBE has no dispersion term, so can put a state that dispersion binds, as it does a large adsorbed molecule, far too high. This sort missed our check against the temperatures at which chlorosilanes and TiCl₄ begin to etch fluoride powders, which tests only an order. Over 17 cases, the energy of an atom's whole removal from one flat face in r²SCAN+rVV10 put 28 of 38 like pairs (74%) in the measured order, where the mark was 75% and chance gives 50%. Those cases rest on seven slabs, and no other ligand or sort of surface was tested. With two or more ligands on the atom, one search alone can miss a far lower form. "], "members": [{"member": "1", "note": "[Hf with 1 OCH₃] → [vacancy] + HfF₃(OCH₃). It starts from a rebuilt surface, 1.19 eV below the prepared one in r²SCAN+rVV10, in which the Hf atom has already come out onto the surface, 6.3 Å from its site, and has 6 F as neighbours. An O and an F have also traded sites 8 Å from that atom, which gives 0.2 eV of that gain. With 1 OCH₃, 1 of the surface's own O has changed site. That state's energy includes this, on which the methods can differ much. With 1 OCH₃, the Hf atom has moved 6.5 Å from its place in the rebuilt surface. The whole face can rebuild to a lower form. Its own record lists a doubt.", "r²SCAN+rVV10": 3.14, "HSE06-D3(BJ)": 2.73, "rev-vdW-DF2": 2.19, "ωB97M-V": 3.26}, {"member": "2", "note": "[Hf with 2 OCH₃] → [vacancy] + HfF₂(OCH₃)₂. It starts from a rebuilt surface, 1.19 eV below the prepared one in r²SCAN+rVV10, in which the Hf atom has already come out onto the surface, 6.3 Å from its site, and has 6 F as neighbours. An O and an F have also traded sites 8 Å from that atom, which gives 0.2 eV of that gain. With 2 OCH₃, 1 of the surface's own O has changed site. That state's energy includes this, on which the methods can differ much. With 2 OCH₃, the Hf atom has moved 6.6 Å from its place in the rebuilt surface. The whole face can rebuild to a lower form. Its own record lists a doubt.", "r²SCAN+rVV10": 3.62, "HSE06-D3(BJ)": 3.23, "rev-vdW-DF2": 2.66, "RPBE": -0.1, "ωB97M-V": 3.77}, {"member": "3", "note": "[Hf with 3 OCH₃] → [vacancy] + HfF(OCH₃)₃. It starts from a rebuilt surface, 1.19 eV below the prepared one in r²SCAN+rVV10, in which the Hf atom has already come out onto the surface, 6.3 Å from its site, and has 6 F as neighbours. An O and an F have also traded sites 8 Å from that atom, which gives 0.2 eV of that gain. With 3 OCH₃, 1 of the surface's own O has changed site. That state's energy includes this, on which the methods can differ much. With 3 OCH₃, the Hf atom has moved 6.5 Å from its place in the rebuilt surface. The whole face can rebuild to a lower form. Its own record lists a doubt.", "r²SCAN+rVV10": 3.92, "HSE06-D3(BJ)": 3.6, "rev-vdW-DF2": 3.03, "RPBE": 0.12, "ωB97M-V": 4.07}, {"member": "4", "note": "[Hf with 4 OCH₃] → [vacancy] + Hf(OCH₃)₄. It starts from a rebuilt surface, 1.19 eV below the prepared one in r²SCAN+rVV10, in which the Hf atom has already come out onto the surface, 6.3 Å from its site, and has 6 F as neighbours. An O and an F have also traded sites 8 Å from that atom, which gives 0.2 eV of that gain. With 4 OCH₃, 1 of the surface's own O has changed site. That state's energy includes this, on which the methods can differ much. With 4 OCH₃, the Hf atom has moved 6.4 Å from its place in the rebuilt surface. The whole face can rebuild to a lower form. Its own record lists a doubt.", "r²SCAN+rVV10": 4.27, "HSE06-D3(BJ)": 3.97, "rev-vdW-DF2": 3.39, "RPBE": 0.25, "ωB97M-V": 4.42}]}, {"quantity": "the energy of the whole removal from this site, in eV", "methods_and_checks": ["A model of a step in thermal atomic layer etching. Materials and reagents are varied systematically, so this pair needn't be a known or workable etch. Each value is the energy of its equation's right side less the left, so a large positive one is a very unfavourable step. What isn't in square brackets is a gas. Each gas is the one written molecule, though some would condense or form dimers, as those of Al and Ga do strongly. Plane-wave PAW DFT, with no zero-point terms. Learned potentials proposed the structures, r²SCAN+rVV10 converged them, and any other method is a single point on those. RPBE has no dispersion term, so can put a state that dispersion binds, as it does a large adsorbed molecule, far too high. This sort missed our check against the temperatures at which chlorosilanes and TiCl₄ begin to etch fluoride powders, which tests only an order. Over 17 cases, the energy of an atom's whole removal from one flat face in r²SCAN+rVV10 put 28 of 38 like pairs (74%) in the measured order, where the mark was 75% and chance gives 50%. Those cases rest on seven slabs, and no other ligand or sort of surface was tested. With two or more ligands on the atom, one search alone can miss a far lower form. "], "members": [{"member": "1", "note": "[surface] + CH₃OH → [vacancy] + HfF₃(OCH₃) + HF. It starts from a rebuilt surface, 1.19 eV below the prepared one in r²SCAN+rVV10, in which the Hf atom has already come out onto the surface, 6.3 Å from its site, and has 6 F as neighbours. An O and an F have also traded sites 8 Å from that atom, which gives 0.2 eV of that gain. The whole face can rebuild to a lower form. Its own record lists a doubt.", "r²SCAN+rVV10": 3.14, "HSE06-D3(BJ)": 2.9, "rev-vdW-DF2": 2.52, "RPBE": 1.44, "ωB97M-V": 3.2}, {"member": "2", "note": "[surface] + 2 CH₃OH → [vacancy] + HfF₂(OCH₃)₂ + 2 HF. It starts from a rebuilt surface, 1.19 eV below the prepared one in r²SCAN+rVV10, in which the Hf atom has already come out onto the surface, 6.3 Å from its site, and has 6 F as neighbours. An O and an F have also traded sites 8 Å from that atom, which gives 0.2 eV of that gain. The whole face can rebuild to a lower form. Its own record lists a doubt.", "r²SCAN+rVV10": 3.58, "HSE06-D3(BJ)": 3.3, "rev-vdW-DF2": 2.94, "RPBE": 1.94, "ωB97M-V": 3.62}, {"member": "3", "note": "[surface] + 3 CH₃OH → [vacancy] + HfF(OCH₃)₃ + 3 HF. It starts from a rebuilt surface, 1.19 eV below the prepared one in r²SCAN+rVV10, in which the Hf atom has already come out onto the surface, 6.3 Å from its site, and has 6 F as neighbours. An O and an F have also traded sites 8 Å from that atom, which gives 0.2 eV of that gain. The whole face can rebuild to a lower form. Its own record lists a doubt.", "r²SCAN+rVV10": 4.09, "HSE06-D3(BJ)": 3.77, "rev-vdW-DF2": 3.42, "RPBE": 2.5, "ωB97M-V": 4.1}, {"member": "4", "note": "[surface] + 4 CH₃OH → [vacancy] + Hf(OCH₃)₄ + 4 HF. It starts from a rebuilt surface, 1.19 eV below the prepared one in r²SCAN+rVV10, in which the Hf atom has already come out onto the surface, 6.3 Å from its site, and has 6 F as neighbours. An O and an F have also traded sites 8 Å from that atom, which gives 0.2 eV of that gain. The whole face can rebuild to a lower form. Its own record lists a doubt.", "r²SCAN+rVV10": 4.66, "HSE06-D3(BJ)": 4.29, "rev-vdW-DF2": 3.97, "RPBE": 3.13, "ωB97M-V": 4.64}], "agreement": {"margin": 0.03, "all methods but RPBE": {"on_each_member's_sign": {"agree": 4, "disagree": 0}, "on_each_pair's_order": {"agree": 6, "disagree": 0}}, "all methods": {"on_each_member's_sign": {"agree": 4, "disagree": 0}, "on_each_pair's_order": {"agree": 6, "disagree": 0}}, "HSE06-D3(BJ) against r²SCAN+rVV10": {"on_each_member's_sign": {"agree": 4, "disagree": 0}, "on_each_pair's_order": {"agree": 6, "disagree": 0}, "mean_difference": -0.303, "mean_absolute_difference_as_percent_of_the_mean_size": 7.8, "mean_absolute_difference_in_changes_between_members_as_percent_of_their_mean_size": 8.5}, "rev-vdW-DF2 against r²SCAN+rVV10": {"on_each_member's_sign": {"agree": 4, "disagree": 0}, "on_each_pair's_order": {"agree": 6, "disagree": 0}, "mean_difference": -0.655, "mean_absolute_difference_as_percent_of_the_mean_size": 16.9, "mean_absolute_difference_in_changes_between_members_as_percent_of_their_mean_size": 4.7}, "ωB97M-V against r²SCAN+rVV10": {"on_each_member's_sign": {"agree": 4, "disagree": 0}, "on_each_pair's_order": {"agree": 6, "disagree": 0}, "mean_difference": 0.0225, "mean_absolute_difference_as_percent_of_the_mean_size": 0.8, "mean_absolute_difference_in_changes_between_members_as_percent_of_their_mean_size": 5.3}, "RPBE against r²SCAN+rVV10": {"on_each_member's_sign": {"agree": 4, "disagree": 0}, "on_each_pair's_order": {"agree": 6, "disagree": 0}, "mean_difference": -1.62, "mean_absolute_difference_as_percent_of_the_mean_size": 41.8, "mean_absolute_difference_in_changes_between_members_as_percent_of_their_mean_size": 11.0}}}, {"quantity": "the energy to take up the last ligand from another reagent, in eV", "methods_and_checks": ["A model of a step in thermal atomic layer etching. Materials and reagents are varied systematically, so this pair needn't be a known or workable etch. Each value is the energy of its equation's right side less the left, so a large positive one is a very unfavourable step. What isn't in square brackets is a gas. Each gas is the one written molecule, though some would condense or form dimers, as those of Al and Ga do strongly. Plane-wave PAW DFT, with no zero-point terms. Learned potentials proposed the structures, r²SCAN+rVV10 converged them, and any other method is a single point on those. RPBE has no dispersion term, so can put a state that dispersion binds, as it does a large adsorbed molecule, far too high. This sort missed our check against the temperatures at which chlorosilanes and TiCl₄ begin to etch fluoride powders, which tests only an order. Over 17 cases, the energy of an atom's whole removal from one flat face in r²SCAN+rVV10 put 28 of 38 like pairs (74%) in the measured order, where the mark was 75% and chance gives 50%. Those cases rest on seven slabs, and no other ligand or sort of surface was tested. With two or more ligands on the atom, one search alone can miss a far lower form. "], "members": [{"member": "1", "note": "[surface] + Si(CH₃)₃(OCH₃) → [Hf with 1 OCH₃] + SiF(CH₃)₃. It starts from a rebuilt surface, 1.19 eV below the prepared one in r²SCAN+rVV10, in which the Hf atom has already come out onto the surface, 6.3 Å from its site, and has 6 F as neighbours. An O and an F have also traded sites 8 Å from that atom, which gives 0.2 eV of that gain. With 1 OCH₃, 1 of the surface's own O has changed site. That state's energy includes this, on which the methods can differ much. With 1 OCH₃, the Hf atom has moved 6.5 Å from its place in the rebuilt surface. The whole face can rebuild to a lower form. Its own record lists a doubt.", "r²SCAN+rVV10": -0.55, "rev-vdW-DF2": -0.17, "ωB97M-V": -0.58}, {"member": "2", "note": "[Hf with 1 OCH₃] + Si(CH₃)₃(OCH₃) → [Hf with 2 OCH₃] + SiF(CH₃)₃. It starts from a rebuilt surface, 1.19 eV below the prepared one in r²SCAN+rVV10, in which the Hf atom has already come out onto the surface, 6.3 Å from its site, and has 6 F as neighbours. An O and an F have also traded sites 8 Å from that atom, which gives 0.2 eV of that gain. With 1 OCH₃, 1 of the surface's own O has changed site. That state's energy includes this, on which the methods can differ much. With 1 OCH₃, the Hf atom has moved 6.5 Å from its place in the rebuilt surface. With 2 OCH₃, 1 of the surface's own O has changed site. That state's energy includes this, on which the methods can differ much. With 2 OCH₃, the Hf atom has moved 6.6 Å from its place in the rebuilt surface. The whole face can rebuild to a lower form. Its own record lists a doubt.", "r²SCAN+rVV10": -0.58, "HSE06-D3(BJ)": -0.61, "rev-vdW-DF2": -0.56, "ωB97M-V": -0.6}, {"member": "3", "note": "[Hf with 2 OCH₃] + Si(CH₃)₃(OCH₃) → [Hf with 3 OCH₃] + SiF(CH₃)₃. It starts from a rebuilt surface, 1.19 eV below the prepared one in r²SCAN+rVV10, in which the Hf atom has already come out onto the surface, 6.3 Å from its site, and has 6 F as neighbours. An O and an F have also traded sites 8 Å from that atom, which gives 0.2 eV of that gain. With 2 OCH₃, 1 of the surface's own O has changed site. That state's energy includes this, on which the methods can differ much. With 2 OCH₃, the Hf atom has moved 6.6 Å from its place in the rebuilt surface. With 3 OCH₃, 1 of the surface's own O has changed site. That state's energy includes this, on which the methods can differ much. With 3 OCH₃, the Hf atom has moved 6.5 Å from its place in the rebuilt surface. The whole face can rebuild to a lower form. Its own record lists a doubt.", "HSE06-D3(BJ)": -0.41, "rev-vdW-DF2": -0.38}, {"member": "4", "note": "[Hf with 3 OCH₃] + Si(CH₃)₃(OCH₃) → [Hf with 4 OCH₃] + SiF(CH₃)₃. It starts from a rebuilt surface, 1.19 eV below the prepared one in r²SCAN+rVV10, in which the Hf atom has already come out onto the surface, 6.3 Å from its site, and has 6 F as neighbours. An O and an F have also traded sites 8 Å from that atom, which gives 0.2 eV of that gain. With 3 OCH₃, 1 of the surface's own O has changed site. That state's energy includes this, on which the methods can differ much. With 3 OCH₃, the Hf atom has moved 6.5 Å from its place in the rebuilt surface. With 4 OCH₃, 1 of the surface's own O has changed site. That state's energy includes this, on which the methods can differ much. With 4 OCH₃, the Hf atom has moved 6.4 Å from its place in the rebuilt surface. The whole face can rebuild to a lower form. Its own record lists a doubt.", "r²SCAN+rVV10": -0.33, "HSE06-D3(BJ)": -0.36, "RPBE": -0.12, "ωB97M-V": -0.33}]}, {"quantity": "the energy of the whole removal from this site by that reagent, in eV", "methods_and_checks": ["A model of a step in thermal atomic layer etching. Materials and reagents are varied systematically, so this pair needn't be a known or workable etch. Each value is the energy of its equation's right side less the left, so a large positive one is a very unfavourable step. What isn't in square brackets is a gas. Each gas is the one written molecule, though some would condense or form dimers, as those of Al and Ga do strongly. Plane-wave PAW DFT, with no zero-point terms. Learned potentials proposed the structures, r²SCAN+rVV10 converged them, and any other method is a single point on those. RPBE has no dispersion term, so can put a state that dispersion binds, as it does a large adsorbed molecule, far too high. This sort missed our check against the temperatures at which chlorosilanes and TiCl₄ begin to etch fluoride powders, which tests only an order. Over 17 cases, the energy of an atom's whole removal from one flat face in r²SCAN+rVV10 put 28 of 38 like pairs (74%) in the measured order, where the mark was 75% and chance gives 50%. Those cases rest on seven slabs, and no other ligand or sort of surface was tested. With two or more ligands on the atom, one search alone can miss a far lower form. "], "members": [{"member": "1", "note": "[surface] + Si(CH₃)₃(OCH₃) → [vacancy] + HfF₃(OCH₃) + SiF(CH₃)₃. It starts from a rebuilt surface, 1.19 eV below the prepared one in r²SCAN+rVV10, in which the Hf atom has already come out onto the surface, 6.3 Å from its site, and has 6 F as neighbours. An O and an F have also traded sites 8 Å from that atom, which gives 0.2 eV of that gain. The whole face can rebuild to a lower form. Its own record lists a doubt.", "r²SCAN+rVV10": 2.59, "HSE06-D3(BJ)": 2.39, "rev-vdW-DF2": 2.02, "RPBE": 0.83, "ωB97M-V": 2.68}, {"member": "2", "note": "[surface] + 2 Si(CH₃)₃(OCH₃) → [vacancy] + HfF₂(OCH₃)₂ + 2 SiF(CH₃)₃. It starts from a rebuilt surface, 1.19 eV below the prepared one in r²SCAN+rVV10, in which the Hf atom has already come out onto the surface, 6.3 Å from its site, and has 6 F as neighbours. An O and an F have also traded sites 8 Å from that atom, which gives 0.2 eV of that gain. The whole face can rebuild to a lower form. Its own record lists a doubt.", "r²SCAN+rVV10": 2.49, "HSE06-D3(BJ)": 2.28, "rev-vdW-DF2": 1.93, "RPBE": 0.71, "ωB97M-V": 2.58}, {"member": "3", "note": "[surface] + 3 Si(CH₃)₃(OCH₃) → [vacancy] + HfF(OCH₃)₃ + 3 SiF(CH₃)₃. It starts from a rebuilt surface, 1.19 eV below the prepared one in r²SCAN+rVV10, in which the Hf atom has already come out onto the surface, 6.3 Å from its site, and has 6 F as neighbours. An O and an F have also traded sites 8 Å from that atom, which gives 0.2 eV of that gain. The whole face can rebuild to a lower form. Its own record lists a doubt.", "r²SCAN+rVV10": 2.45, "HSE06-D3(BJ)": 2.24, "rev-vdW-DF2": 1.91, "RPBE": 0.66, "ωB97M-V": 2.55}, {"member": "4", "note": "[surface] + 4 Si(CH₃)₃(OCH₃) → [vacancy] + Hf(OCH₃)₄ + 4 SiF(CH₃)₃. It starts from a rebuilt surface, 1.19 eV below the prepared one in r²SCAN+rVV10, in which the Hf atom has already come out onto the surface, 6.3 Å from its site, and has 6 F as neighbours. An O and an F have also traded sites 8 Å from that atom, which gives 0.2 eV of that gain. The whole face can rebuild to a lower form. Its own record lists a doubt.", "r²SCAN+rVV10": 2.47, "HSE06-D3(BJ)": 2.26, "rev-vdW-DF2": 1.95, "RPBE": 0.67, "ωB97M-V": 2.58}], "agreement": {"margin": 0.03, "all methods but RPBE": {"on_each_member's_sign": {"agree": 4, "disagree": 0}, "on_each_pair's_order": {"agree": 3, "disagree": 0, "too_close_to_tell": 3}}, "all methods": {"on_each_member's_sign": {"agree": 4, "disagree": 0}, "on_each_pair's_order": {"agree": 3, "disagree": 0, "too_close_to_tell": 3}}, "HSE06-D3(BJ) against r²SCAN+rVV10": {"on_each_member's_sign": {"agree": 4, "disagree": 0}, "on_each_pair's_order": {"agree": 4, "disagree": 0, "too_close_to_tell": 2}, "mean_difference": -0.208, "mean_absolute_difference_as_percent_of_the_mean_size": 8.3, "mean_absolute_difference_in_changes_between_members_as_percent_of_their_mean_size": 6.8}, "rev-vdW-DF2 against r²SCAN+rVV10": {"on_each_member's_sign": {"agree": 4, "disagree": 0}, "on_each_pair's_order": {"agree": 3, "disagree": 0, "too_close_to_tell": 3}, "mean_difference": -0.548, "mean_absolute_difference_as_percent_of_the_mean_size": 21.9, "mean_absolute_difference_in_changes_between_members_as_percent_of_their_mean_size": 38.6}, "ωB97M-V against r²SCAN+rVV10": {"on_each_member's_sign": {"agree": 4, "disagree": 0}, "on_each_pair's_order": {"agree": 3, "disagree": 0, "too_close_to_tell": 3}, "mean_difference": 0.0975, "mean_absolute_difference_as_percent_of_the_mean_size": 3.9, "mean_absolute_difference_in_changes_between_members_as_percent_of_their_mean_size": 15.9}, "RPBE against r²SCAN+rVV10": {"on_each_member's_sign": {"agree": 4, "disagree": 0}, "on_each_pair's_order": {"agree": 4, "disagree": 0, "too_close_to_tell": 2}, "mean_difference": -1.78, "mean_absolute_difference_as_percent_of_the_mean_size": 71.3, "mean_absolute_difference_in_changes_between_members_as_percent_of_their_mean_size": 29.5}}}]}